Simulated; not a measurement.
{"material": "amorphous SiO₂/largely crystalline HfO₂ with an oxide layer of 75% Y and 25% Mg", "family": "dipole layers between amorphous silica and largely crystalline hafnia", "design": {"dopant": "Mg", "codopant": "Y", "share": 75}, "added_cations_1e14_per_cm2": {"Mg": 1.81, "Y": 5.44}, "method": "Learned potentials made this structure. NEP89 quenched the two films, and PET-MAD relaxed them, and then, with every mass set to 25 u, melted the middle of the stack at 5000 K, held it at 3200 K for 4.5 ps, cooled it to 1400 K in 9 ps and then to 100 K, and relaxed it. r²SCAN at 500 eV (PAW, Γ point, dipole correction) then relaxed it for up to 12 steps, towards 0.12 eV/Å. Atoms tagged 0 stayed where the potentials put them, and those tagged 2 moved as one body. The undoped stacks' and crystalline oxides' values were calculated beforehand in the DFT code, with the same PAW files. A threshold shift is the vacuum step of a blank, which is the same stack with a layer of HfO₂, less this stack's.", "check_against_measurements": "This method missed its check: for six elements, differences between mean shifts were 0.32 V off, where 0.25 was allowed and predicting no change gives 0.44. That supports a large change's direction, and not its size. The other quantities are unchecked. Measured with Y alone, in other stacks: −0.14 V for 0.1 nm of its oxide, and −0.22 V for 0.7 nm (Zheng et al., IEEE Transactions on Electron Devices, 2022).", "limits": "There is no silicon channel, gate metal or fixed charge, and the layer was put at the interface by hand. The potentials have no explicit long-range electrostatics. PET-MAD's energies favour large dipoles more than r²SCAN's do, so it probably exaggerates differences between layers. The slab's free faces can set its gap. The melt's height is fixed by an assumed volume for each oxide, which the added thickness mostly repeats.", "note": "This is one small glass. Its step scatters from glass to glass by 0.6 to 1.2 V, depending on the layer, so only the mean of many is a prediction. A state's shares are as the DFT code divides it among the atoms, and another division would give other shares.", "zero_of_the_shifts": "The blank only adds HfO₂ to HfO₂, which should shift nothing, yet its vacuum step lies 0.26 ± 0.05 V from that of the stack with no layer, for an unknown cause. So the zero of these shifts is unsure by about that much, and those from the blank were mostly more negative than the measured ones.", "threshold_shift_of_all_cells_V": {"mean": -0.417, "standard_error": 0.074, "cells": 127, "mean_from_the_stack_with_no_layer": -0.151}, "r2SCAN": {"vacuum_step_hafnia_less_silica_eV": -1.988, "slab_gap_eV": 3.582, "highest_filled_state_shares": {"O": 0.93, "Si": 0.01, "Hf": 0.01, "Y": 0.05, "Mg": 0.0}, "lowest_empty_state_shares": {"O": 0.39, "Si": 0.0, "Hf": 0.6, "Y": 0.0, "Mg": 0.0}, "threshold_shift_V": 1.24, "largest_force_left_eV_per_angstrom": 0.085, "dopants": {"Mg": {"effective_coordination_number": 4.96, "oxygen_bond_angstrom": 2.071, "share_of_its_oxygens_on_Si": 0.36, "share_of_its_oxygens_on_Hf": 0.73}, "Y": {"effective_coordination_number": 5.06, "oxygen_bond_angstrom": 2.241, "share_of_its_oxygens_on_Si": 0.43, "share_of_its_oxygens_on_Hf": 0.61}}, "Si_O_Si_bridges": 43, "oxygens_on_one_Si": 11, "O_O_bonds": 0}, "structure_from_the_learned_potentials": {"cell_angstrom": [10.5, 10.5, 29.0], "elements": "O Si Si O Si Si O O O O O O O O Si Si O Si O O Si O Si O O O O O O O O O Si Si Si Si O Si O O O O O O O O O Si Si Si O O Si O Si Si Si O O Si O Si O O O O O O O O Si O O O O Hf O Hf Hf O O Hf O O Hf O O O O O O O O O Hf O O O O Hf Hf O Hf Hf Hf O O Hf O Hf O O Hf Hf Hf O Hf O Hf Hf O Hf O O O O O O O O O O O O Hf O O Hf O O Hf Hf O O O O Y Y O Mg Y O O O O Mg Y Y O O Y O O", "tags": "0011110101001001111010101000011110000011100111111000010001011110000010012121122121112112222211121212122112222122222112121111111221211112222112121111111111111111111", "positions_angstrom": [[3.792, 8.636, 7.766], [7.759, 6.128, 6.033], [9.392, 1.134, 9.526], [8.969, 10.182, 13.496], [0.171, 8.69, 9.12], [4.096, 6.151, 14.946], [2.529, 9.743, 5.836], [4.363, 5.004, 9.963], [0.84, 8.974, 7.64], [9.726, 7.37, 9.046], [9.82, 1.981, 8.168], [0.315, 0.647, 6.148], [1.723, 5.957, 17.511], [5.934, 2.507, 5.742], [5.158, 8.145, 8.507], [8.416, 6.104, 14.233], [5.34, 6.355, 13.932], [3.201, 1.065, 9.195], [2.854, 2.156, 13.439], [5.305, 6.587, 8.124], [10.415, 2.846, 11.986], [7.894, 6.068, 7.644], [5.308, 3.999, 10.786], [7.062, 10.428, 5.696], [5.995, 2.801, 10.034], [6.581, 5.103, 5.584], [7.075, 1.338, 7.894], [5.059, 8.904, 5.459], [7.426, 7.683, 5.624], [5.28, 8.218, 10.08], [3.653, 8.916, 11.929], [7.855, 1.129, 10.143], [8.191, 5.078, 11.534], [0.003, 4.905, 6.171], [1.467, 10.311, 6.921], [2.9, 5.617, 5.966], [6.392, 8.9, 7.764], [5.436, 4.038, 6.05], [1.376, 3.577, 11.87], [4.29, 3.633, 12.033], [9.148, 3.889, 12.068], [0.161, 3.307, 6.018], [8.515, 2.015, 5.845], [6.571, 4.664, 11.642], [10.272, 2.149, 13.441], [1.251, 8.432, 10.33], [2.959, 2.151, 10.441], [2.244, 9.418, 11.21], [6.168, 1.321, 9.312], [7.073, 1.446, 6.276], [10.377, 5.223, 7.77], [4.625, 1.343, 8.474], [3.629, 8.592, 6.13], [8.596, 5.232, 9.991], [6.535, 8.962, 6.125], [9.963, 1.967, 6.548], [4.356, 5.309, 8.389], [5.627, 0.254, 10.617], [9.2, 5.596, 5.45], [2.819, 2.794, 11.941], [3.017, 10.2, 10.008], [5.106, 9.293, 11.267], [9.833, 10.067, 9.434], [1.372, 5.433, 5.498], [4.016, 4.548, 5.378], [2.956, 5.472, 7.591], [5.168, 4.098, 7.665], [2.117, 0.875, 7.995], [1.417, 10.165, 12.338], [3.246, 7.139, 5.558], [9.157, 5.873, 8.623], [9.94, 5.696, 14.575], [4.274, 7.404, 23.622], [5.986, 3.921, 17.941], [0.777, 10.218, 23.577], [5.942, 10.3, 19.443], [2.651, 6.59, 14.38], [0.776, 3.599, 22.087], [4.277, 8.85, 22.1], [9.478, 3.99, 17.597], [6.028, 5.014, 21.605], [2.434, 5.039, 19.331], [0.871, 6.309, 19.796], [4.082, 0.916, 19.274], [4.276, 3.598, 22.089], [9.084, 1.606, 18.854], [6.353, 1.36, 18.131], [6.028, 10.263, 21.615], [0.776, 4.964, 23.562], [7.774, 10.218, 23.576], [7.778, 4.965, 23.562], [2.526, 5.012, 21.606], [6.4, 6.803, 18.469], [2.589, 8.66, 18.111], [2.569, 10.063, 19.526], [7.774, 2.16, 23.618], [5.88, 9.24, 17.792], [7.774, 7.405, 23.62], [7.891, 4.075, 19.872], [6.025, 6.26, 23.192], [6.299, 1.089, 15.773], [4.274, 2.158, 23.62], [0.776, 8.852, 22.102], [1.172, 6.159, 15.573], [7.763, 2.935, 18.107], [2.527, 2.484, 21.804], [9.526, 7.737, 21.81], [7.776, 8.851, 22.1], [9.525, 10.264, 21.62], [4.582, 7.66, 18.144], [6.025, 7.737, 21.809], [2.525, 10.265, 21.617], [9.525, 6.259, 23.192], [9.524, 1.017, 23.201], [2.526, 6.26, 23.192], [0.741, 8.983, 19.999], [9.685, 5.133, 19.466], [0.776, 2.16, 23.616], [9.65, 10.339, 19.504], [6.025, 1.013, 23.198], [3.998, 6.223, 19.374], [0.653, 7.739, 18.194], [2.68, 3.342, 17.706], [4.012, 4.479, 15.118], [4.422, 1.872, 16.201], [0.513, 7.901, 16.144], [0.736, 3.745, 19.82], [9.525, 2.485, 21.806], [4.28, 10.216, 23.574], [8.303, 6.311, 12.581], [4.277, 4.964, 23.562], [4.144, 3.716, 19.942], [9.313, 6.675, 18.287], [1.079, 0.796, 19.12], [2.663, 2.732, 15.397], [9.527, 5.012, 21.604], [6.024, 2.485, 21.805], [7.775, 3.599, 22.087], [2.526, 7.738, 21.81], [4.409, 8.977, 19.983], [4.495, 2.62, 18.257], [2.526, 1.015, 23.199], [9.616, 9.246, 17.889], [0.776, 7.404, 23.621], [6.377, 1.912, 13.91], [8.0, 2.18, 16.169], [5.754, 4.047, 13.852], [0.371, 0.053, 14.128], [4.405, 6.96, 16.3], [5.851, 5.225, 19.552], [7.399, 0.467, 12.476], [1.155, 4.051, 15.508], [6.194, 9.113, 12.442], [7.82, 7.302, 15.1], [1.157, 1.462, 15.89], [6.284, 8.164, 14.158], [7.808, 7.995, 17.333], [0.617, 2.448, 17.932], [7.704, 4.655, 14.55], [10.235, 1.849, 10.738], [9.538, 3.456, 15.115], [6.478, 9.804, 15.21], [7.766, 9.477, 19.91]]}, "structure_after_r2SCAN": {"cell_angstrom": [10.5, 10.5, 29.0], "elements": "O Si Si O Si Si O O O O O O O O Si Si O Si O O Si O Si O O O O O O O O O Si Si Si Si O Si O O O O O O O O O Si Si Si O O Si O Si Si Si O O Si O Si O O O O O O O O Si O O O O Hf O Hf Hf O O Hf O O Hf O O O O O O O O O Hf O O O O Hf Hf O Hf Hf Hf O O Hf O Hf O O Hf Hf Hf O Hf O Hf Hf O Hf O O O O O O O O O O O O Hf O O Hf O O Hf Hf O O O O Y Y O Mg Y O O O O Mg Y Y O O Y O O", "tags": "0011110101001001111010101000011110000011100111111000010001011110000010012121122121112112222211121212122112222122222112121111111221211112222112121111111111111111111", "positions_angstrom": [[3.792, 8.636, 7.766], [7.759, 6.128, 6.033], [9.382, 1.129, 9.51], [9.101, 10.138, 13.47], [0.177, 8.687, 9.124], [4.005, 6.41, 14.429], [2.529, 9.743, 5.836], [4.376, 5.022, 9.959], [0.84, 8.974, 7.64], [9.72, 7.366, 9.073], [9.82, 1.981, 8.168], [0.315, 0.647, 6.148], [1.724, 6.372, 16.963], [5.934, 2.507, 5.742], [5.158, 8.145, 8.507], [8.263, 6.325, 13.964], [5.286, 6.377, 13.468], [3.202, 1.083, 9.172], [2.834, 2.186, 13.266], [5.305, 6.587, 8.124], [10.454, 2.861, 11.926], [7.894, 6.068, 7.644], [5.333, 4.002, 10.752], [7.062, 10.428, 5.696], [5.991, 2.805, 9.992], [6.581, 5.103, 5.584], [7.075, 1.338, 7.894], [5.059, 8.904, 5.459], [7.426, 7.683, 5.624], [5.26, 8.207, 10.072], [3.672, 8.938, 11.921], [7.859, 1.122, 10.136], [8.187, 5.066, 11.464], [0.003, 4.905, 6.171], [1.467, 10.311, 6.921], [2.9, 5.617, 5.966], [6.392, 8.9, 7.764], [5.436, 4.038, 6.05], [1.374, 3.665, 11.756], [4.289, 3.662, 11.979], [9.199, 3.958, 12.14], [0.161, 3.307, 6.018], [8.515, 2.015, 5.845], [6.606, 4.607, 11.608], [10.349, 2.151, 13.363], [1.275, 8.438, 10.317], [2.938, 2.249, 10.316], [2.246, 9.423, 11.227], [6.169, 1.318, 9.305], [7.073, 1.446, 6.276], [10.377, 5.223, 7.77], [4.625, 1.343, 8.474], [3.629, 8.592, 6.13], [8.637, 5.109, 9.934], [6.535, 8.962, 6.125], [9.963, 1.967, 6.548], [4.356, 5.309, 8.389], [5.623, 0.254, 10.562], [9.2, 5.596, 5.45], [2.812, 2.872, 11.801], [2.997, 10.267, 10.054], [5.103, 9.318, 11.219], [9.845, 10.068, 9.436], [1.372, 5.433, 5.498], [4.016, 4.548, 5.378], [2.956, 5.472, 7.591], [5.168, 4.098, 7.665], [2.117, 0.875, 7.995], [1.428, 10.13, 12.375], [3.246, 7.139, 5.558], [9.157, 5.873, 8.623], [9.801, 5.979, 14.311], [4.268, 7.85, 23.072], [5.993, 4.401, 17.39], [0.771, 10.664, 23.028], [5.892, 10.734, 18.955], [2.555, 6.786, 13.829], [0.77, 4.045, 21.538], [4.271, 9.296, 21.55], [9.458, 4.443, 17.14], [6.022, 5.46, 21.056], [2.434, 5.471, 18.796], [0.881, 6.777, 19.218], [4.052, 1.376, 18.786], [4.269, 4.044, 21.54], [9.054, 2.057, 18.431], [6.352, 1.855, 17.808], [6.022, 10.709, 21.066], [0.769, 5.41, 23.012], [7.768, 10.664, 23.027], [7.772, 5.411, 23.013], [2.52, 5.458, 21.057], [6.328, 7.381, 17.884], [2.562, 9.181, 17.502], [2.535, 10.538, 18.98], [7.767, 2.606, 23.068], [5.735, 9.854, 17.187], [7.767, 7.851, 23.071], [7.868, 4.584, 19.358], [6.019, 6.706, 22.642], [6.344, 1.248, 15.547], [4.268, 2.604, 23.071], [0.77, 9.298, 21.553], [1.102, 6.41, 15.064], [7.759, 3.404, 17.648], [2.521, 2.93, 21.255], [9.52, 8.183, 21.261], [7.77, 9.297, 21.551], [9.519, 10.71, 21.071], [4.515, 8.166, 17.49], [6.019, 8.183, 21.26], [2.519, 10.711, 21.068], [9.519, 6.705, 22.643], [9.518, 1.463, 22.652], [2.519, 6.706, 22.642], [0.734, 9.395, 19.43], [9.673, 5.627, 18.926], [0.77, 2.606, 23.067], [9.641, 10.769, 18.964], [6.019, 1.459, 22.649], [3.964, 6.696, 18.69], [0.665, 8.184, 17.613], [2.663, 3.752, 17.313], [3.852, 4.83, 14.922], [4.528, 2.313, 15.766], [0.582, 8.295, 15.52], [0.718, 4.232, 19.322], [9.519, 2.931, 21.257], [4.274, 10.662, 23.024], [8.242, 6.436, 12.317], [4.271, 5.41, 23.013], [4.184, 4.226, 19.427], [9.304, 7.19, 17.75], [1.023, 1.288, 18.806], [2.6, 2.969, 15.098], [9.52, 5.458, 21.055], [6.018, 2.931, 21.256], [7.768, 4.045, 21.538], [2.52, 8.184, 21.26], [4.363, 9.402, 19.425], [4.517, 3.088, 17.787], [2.52, 1.461, 22.65], [9.702, 9.77, 17.262], [0.77, 7.85, 23.072], [6.438, 2.0, 13.691], [8.015, 2.422, 15.828], [5.654, 4.09, 13.841], [0.449, -0.079, 14.23], [4.44, 7.574, 15.536], [5.832, 5.751, 18.972], [7.497, 0.376, 12.492], [1.055, 4.268, 15.133], [6.196, 9.122, 12.374], [7.651, 7.502, 14.824], [1.338, 1.624, 15.794], [5.992, 8.259, 14.078], [7.799, 8.558, 16.787], [0.575, 2.882, 17.52], [7.588, 4.878, 14.339], [10.233, 1.888, 10.686], [9.448, 3.686, 14.656], [6.711, 10.003, 14.88], [7.747, 9.875, 19.298]]}, "run_times": ["melt and quench of 2 cells with the learned potential PET-MAD, 64 runs (163 atoms): 2,088 to 6,359 s each on 4 vCPUs (AMD EPYC, Intel Xeon).", "r²SCAN relaxation, 127 runs (163 atoms): 118 to 863 s each on 16 vCPUs (AMD EPYC, Intel Xeon).", "HSE06 single point, 4 runs (163 atoms): 732 to 803 s each on 16 vCPUs (AMD EPYC, Intel Xeon)."]}